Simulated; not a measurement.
{"formula": "Ca3WO6", "space_group": "R-3", "property": "surface energy and band edges", "of": {"face": "(1 0 -1 1)", "terminations": ["CaO2, with W at 0.43 Å beneath it as cut", "O, with Ca at 0.22 Å, O at 0.41 Å and O at 1.33 Å beneath it as cut"]}, "method": {"name": "r²SCAN on a slab", "program": "dft"}, "notes": ["The cut breaks 14.1 Ca–O (2.29 to 2.44 Å) and 2.4 W–O (1.93 Å) bonds per nm², for the two new faces together.", "The slab's two sides differ, so its energy and stress are their means, and any pair of numbers is in the order of the terminations.", "The slab is bare and stoichiometric. A learned potential (PET-OMat) chose its cut.", "The values leave out spin–orbit coupling.", "The remaining notes are on the crystal's structure and ground state.", "In a wide-gap oxide of Ti, V, Nb, Ta, Mo or W, the gap in r²SCAN is typically 0 to 15% below the measured edge of absorption, by our tests."], "caution": "Some of these results are doubtful; see the notes after them.", "structure": {"cell": {"a": 9.358, "c": 10.968}, "sites": [["Ca", "18f", 0.0415, 0.2697, 0.2057], ["W", "3a", 0, 0, 0], ["W", "3b", 0, 0, 0.5], ["O", "18f", 0.0261, 0.1773, 0.896], ["O", "18f", 0.0275, 0.1852, 0.4039]], "relaxed_in": "r²SCAN", "starting_structure": "a calculated one from the Alexandria database", "slab": {"atoms": 60, "thickness_A": 19.6, "surface_cell": {"a": 6.52, "b": 6.52, "gamma": 91.7}}}, "values": {"mean_surface_energy_J_per_m2": null, "ionisation_energy_eV": null, "electron_affinity_eV": null}, "ground_state": {"method": "r²SCAN", "program": "dft", "energy_above_hull_meV_per_atom": 0, "magnetic_order": "none"}, "notes_on_the_results": {"notes": ["As cut, the slab has an electric field inside, from a polar cut or from charge that passes between its sides, and it wasn't relaxed. Another termination of this face needn't have one. Such a field tilts a slab's levels, and makes its energy depend on its thickness. So its figures are unreliable, and none is given as a value."], "on_the_method": {"known_error": "None applies, since it gives no value."}}, "run_times": {"this_property": ["The learned potential PET-OMat, first guess at the structure, which DFT may not use (20 atoms): 11 s on 4 vCPUs (AMD EPYC).", "The learned potential PET-OMat, screening and relaxations of candidate slabs, 4 runs (at most 128 atoms): from 2.7 min (1 face) to 12 min (14 faces) on 16 vCPUs, summing to 20 min.", "r²SCAN relaxation in a fixed cell, 6 runs (cell with vacuum): from 23 s (60 atoms, 6 k-points, 6 steps) to 98 s (180 atoms, 3 k-points, 6 steps) on 16 vCPUs (AMD EPYC), summing to 5.9 min.", "r²SCAN single point, 19 runs: from 11 s (40 atoms, 36 k-points) to 8.7 min (120 atoms, 36 k-points, cell with vacuum) on 16 vCPUs (AMD EPYC), summing to 36 min.", "r²SCAN single point, 4 runs (20 atoms): from 10 s (4×4×4 k-mesh) to 25 s (72 k-points) on 4 vCPUs (AMD EPYC), summing to 67 s.", "r²SCAN single point with band energies, 3 runs (cell with vacuum): from 94 s (100 atoms, 12 k-points, bands at 17 k-points) to 3.7 min (180 atoms, 4 k-points, bands at 11 k-points) on 16 vCPUs (AMD EPYC), summing to 8.0 min.", "r²SCAN single point with band energies, 2 runs (20 atoms, bands at 1 k-point): 7 s (3×3×3 k-mesh) and 10 s (32 k-points) on 4 vCPUs (AMD EPYC).", "HSE06 single point with band energies (20 atoms, 3×3×3 k-mesh, bands at 2 k-points): 20 s on 16 vCPUs (AMD EPYC).", "HSE06 single point, 3 runs (cell with vacuum): from 60 s (60 atoms, 4 k-points) to 2.9 min (120 atoms, 2 k-points) on 16 vCPUs (AMD EPYC), summing to 5.0 min.", "Together these used 20 vCPU-hours.", "These runs were for 6 cuts of its faces together."]}}